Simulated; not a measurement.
{"formula": "TiSi2O6", "space_group": "C2/c", "property": "point defect", "of": {"defect": "interstitial H"}, "method": {"name": "DD-RSH-CAM supercell at one k-point, with the atoms held where r²SCAN left them after a search in PBEsol, and corrected for its size", "program": "Our DFT code for the hybrid's energies, with VASP 6.6.1 for the search and the defect's orbitals, our DFT code for the band gap and the permittivities, and pydefect 0.10.1 for the correction", "known_error": "This sort of defect wasn't checked systematically, but donors' levels deeper than 0.1 eV were 0.4 eV from measured ones on average, and anion vacancies' 0.2 eV. Those checks against measurement, and any on this hybrid's levels in the notes, took its energies from VASP, and weren't repeated with our DFT code's, which are used here."}, "notes": ["Charges from +1 to −1 were calculated, in a supercell of 72 atoms whose images lie 9.6 Å apart. There, at one mean-value k-point, away from Γ, VASP relaxed eleven defect structures with PBEsol, and then, with r²SCAN, the best at each charge that the defect held. A relaxation stops, often at its first step in the second functional, once it is predicted to gain under 4 meV more in the first or 8 meV in the second, and that gain is counted. One that runs out of steps may have up to 50 meV left. The size correction (after Kumagai and Oba) uses a static permittivity of 7.9 to 10.0 by axis.", "Only its likeliest places were calculated, so a lower one may have been missed. Only the nearest neighbours are listed, so longer bonds may be left out.", "The remaining notes are on the crystal's structure and ground state.", "In a wide-gap oxide of Ti, V, Nb, Ta, Mo or W, the gap in r²SCAN is typically 0 to 15% below the measured edge of absorption, by our tests."], "caution": "Some of these results are doubtful; see the notes after them.", "values": {"host_band_gap_eV": 7.45, "stable_charges": [1, 0], "transition_levels": [{"charges": "+1/0", "above_valence_band_eV": 4.76, "below_conduction_band_eV": 2.69}]}, "structure": {"cell": {"a": 9.615, "b": 8.729, "c": 5.312, "beta": 109.93}, "sites": [["Ti", "4e", 0, 0.1083, 0.25], ["Si", "8f", 0.2017, 0.4164, 0.2499], ["O", "8f", 0.1166, 0.0697, 0.6332], ["O", "8f", 0.1397, 0.2422, 0.2226], ["O", "8f", 0.1419, 0.4931, 0.9574]], "relaxed_in": "r²SCAN", "starting_structure": "a calculated one from the Materials Project"}, "ground_state": {"method": "r²SCAN", "program": "our DFT code", "energy_above_hull_meV_per_atom": 24, "magnetic_order": "none"}, "notes_on_the_results": {"notes": ["VASP then ran DD-RSH-CAM on three of the defect's structures and on the perfect cell, with the atoms held. Those are the states that were stable in r²SCAN or might become so, and the hybrid hasn't tested any other charge. The valence-band top is the perfect cell's highest level, moved by r²SCAN's step from its k-point to the true top, and the gap of 7.4 eV is DD-RSH-CAM's by our DFT code. DD-RSH-CAM's share of exact exchange falls from 100% at short range to 30% at long range, which is the inverse of the crystal's electronic permittivity, and is half way between at 0.3 Å. Where a band edge is made of d levels whose shell isn't full, DD-RSH-CAM's gap can be far too wide: by 1 to 3 eV in the monoxides from MnO to NiO (Liu et al., 2020, J. Phys.: Condens. Matter 32, 015502). In our tests it is 0.7 eV too wide in TiO₂, whose shell is empty, and in LiCoO₂, whose cobalt has no moment, it is 6.5 eV where HSE06 gives 4.2. Our DFT code then ran each of VASP's DD-RSH-CAM supercells again, with its own PAW files, starting from VASP's spins, and sought no other spin. The hybrid's energies and forces, the potentials for its size corrections and the perfect cell's levels are all our DFT code's. VASP's runs give only the shapes and heights of the defect's orbitals, which decide whether a state counts, and the atoms' shares of the spin.", "As the Fermi level rises through the gap, the defect's charge goes from +1 to 0. (+1/0) lies 4.76 eV above the valence-band top and 2.69 eV below the conduction-band bottom. No negative state was found to be stable in the gap (though the crossing (0/−1) lies only 0.45 eV inside the conduction band).", "Counting from the valence-band top, the study from r²SCAN's energies, in HSE06's gap of 5.2 eV, has (+1/0) at 4.05 eV. That puts (+1/0) 1.17 eV below HSE06's conduction-band bottom. Not all of that study's levels are settled.", "At a charge of +1, it has 1 O at 0.99 Å. At a charge of 0, with one unpaired electron and 97% of the atoms' spin on one Ti, it has 1 O at 0.97 Å.", "At a charge of 0, DD-RSH-CAM leaves a force of 1.4 eV/Å, net of any in the perfect cell, on an atom, so that state might gain up to some tenths of an eV by relaxing."]}, "run_times": {"this_property": ["Our DFT code, r²SCAN DFPT permittivity and Born charges with their ground state (18 atoms, 48 k-points, further k-points of its own for the field's response): 3 s on one H100 GPU.", "Our DFT code, RPA@r²SCAN dielectric matrix at one q-point with its ground state (18 atoms, 3 k-points, 874 empty bands, 150 eV screening cutoff): 15 s on 16 vCPUs (Intel Xeon).", "Our DFT code, DD-RSH-CAM single point (18 atoms, 30 k-points): 46 s on 16 vCPUs (Intel Xeon).", "Our DFT code, DD-RSH-CAM's screened stand-in single point with band energies (18 atoms, 30 k-points, bands at 3 k-points): 41 s on 16 vCPUs (AMD EPYC).", "Our DFT code, r²SCAN single point (18 atoms, 48 k-points): 3 s on 16 vCPUs (AMD EPYC).", "Our DFT code, HSE06 single point with band energies (18 atoms, 30 k-points, bands at 3 k-points): 72 s on 16 vCPUs (Intel Xeon).", "Our DFT code, r²SCAN single point with band energies (18 atoms, 96 k-points, bands at 4 k-points): 2 s on one H100 GPU.", "Our DFT code, r²SCAN DFPT Γ-point phonons, permittivity and Born charges with their ground state (18 atoms, 48 k-points, further k-points of its own for the field's response): 4 s on one H100 GPU.", "pydefect, finite-size charge corrections, 15 runs: 2 to 3 s each on 4 vCPUs (AMD EPYC), summing to 42 s.", "Our DFT code, DD-RSH-CAM single point of a supercell, 4 runs (1 k-point): from 5.2 min (73 atoms) to 17 min (73 atoms, spin-polarised) on 4 vCPUs (Intel Xeon), summing to 36 min.", "Its runs, timed or not, include those on the perfect crystal, and the semilocal search for the defect's structures."]}}